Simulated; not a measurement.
{"formula": "La4FeGa3O12", "space_group": "P-1", "property": "electric field gradients and quadrupole couplings", "method": {"name": "r²SCAN+U (U = 2.5 eV on Fe)", "program": "dft", "known_error": "In our tests on 74 crystals, none a known magnet or with a U, 83 quadrupole couplings lay typically 10% from the measured ones, but small ones can be far off, and in four salts with nearly degenerate d orbitals Fe's Mössbauer splittings were mostly 1.6 to 3 times too large."}, "notes": ["The gradients are for atoms at rest. Vzz is the tensor's principal value of largest size. A coupling is the size of eQVzz/h, for the isotope's tabulated quadrupole moment Q (Stone, IAEA, INDC(NDS)-0833, 2021). A site's number counts its element's sites in the structure's order.", "The gradients are those of the magnetic state, whose order, uneven filling of the orbitals or slight distortion can give a site a gradient or an asymmetry that the structure's symmetry forbids. Where it makes a site's atoms differ, the largest is given. An NQR line leaves out the hyperfine field of that order, which would split it.", "The remaining notes are on the crystal's structure and ground state.", "In our tests on oxides, the gap in r²SCAN with a U missed measured ones by 0.5 eV on average, and was about as often too wide as too narrow.", "r²SCAN+U can choose the wrong magnetic order, or give one to a crystal that really has none."], "values": {"sites": {"La1": {"Vzz_1e21_V_per_m2": -10.3, "asymmetry": 0.71, "isotope": "139La", "quadrupole_coupling_size_MHz": 51.2, "highest_NQR_line_MHz": 10.4}, "La2": {"Vzz_1e21_V_per_m2": -10.3, "asymmetry": 0.68, "isotope": "139La", "quadrupole_coupling_size_MHz": 51.3, "highest_NQR_line_MHz": 10.5}, "Fe": {"Vzz_1e21_V_per_m2": -0.74, "asymmetry": 0.27}, "Ga1": {"Vzz_1e21_V_per_m2": -0.66, "asymmetry": 0.14, "Vzz_axis": "at 37° to its shortest bond (to O)", "isotope": "69Ga", "quadrupole_coupling_size_MHz": 2.74, "highest_NQR_line_MHz": 1.38}, "Ga2": {"Vzz_1e21_V_per_m2": -0.68, "asymmetry": 0.17, "Vzz_axis": "at 43° to its shortest bond (to O)", "isotope": "69Ga", "quadrupole_coupling_size_MHz": 2.83, "highest_NQR_line_MHz": 1.42}, "O1": {"Vzz_1e21_V_per_m2": 4.37, "asymmetry": 0.36, "isotope": "17O", "quadrupole_coupling_size_MHz": 2.71, "highest_NQR_line_MHz": 0.792}, "O2": {"Vzz_1e21_V_per_m2": 4.12, "asymmetry": 0.04, "isotope": "17O", "quadrupole_coupling_size_MHz": 2.55, "highest_NQR_line_MHz": 0.765}, "O3": {"Vzz_1e21_V_per_m2": 5.42, "asymmetry": 0.03, "isotope": "17O", "quadrupole_coupling_size_MHz": 3.36, "highest_NQR_line_MHz": 1.01}, "O4": {"Vzz_1e21_V_per_m2": 5.4, "asymmetry": 0.01, "isotope": "17O", "quadrupole_coupling_size_MHz": 3.34, "highest_NQR_line_MHz": 1.0}, "O5": {"Vzz_1e21_V_per_m2": 4.14, "asymmetry": 0.03, "isotope": "17O", "quadrupole_coupling_size_MHz": 2.56, "highest_NQR_line_MHz": 0.769}, "O6": {"Vzz_1e21_V_per_m2": 5.55, "asymmetry": 0.27, "isotope": "17O", "quadrupole_coupling_size_MHz": 3.44, "highest_NQR_line_MHz": 1.02}}}, "structure": {"cell": {"a": 5.519, "b": 5.515, "c": 9.541, "alpha": 106.86, "beta": 90.21, "gamma": 119.52}, "sites": [["La", "2i", 0.1193, 0.2448, 0.3759], ["La", "2i", 0.3825, 0.7573, 0.1259], ["Fe", "1a", 0, 0, 0], ["Ga", "1f", 0.5, 0, 0.5], ["Ga", "2i", 0.2488, 0.4986, 0.7489], ["O", "2i", 0.0483, 0.6701, 0.8729], ["O", "2i", 0.1469, 0.2095, 0.8524], ["O", "2i", 0.1056, 0.7917, 0.396], ["O", "2i", 0.3544, 0.7899, 0.6447], ["O", "2i", 0.4005, 0.2115, 0.1054], ["O", "2i", 0.4497, 0.3245, 0.6243]], "relaxed_in": "r²SCAN+U (U = 2.5 eV on Fe)", "starting_structure": "a calculated one from the Materials Project"}, "ground_state": {"method": "r²SCAN+U", "program": "dft", "energy_above_hull_meV_per_atom": 8, "magnetic_order": "antiferromagnetic"}, "notes_on_the_results": {"notes": ["By Löwdin's projections, Ga1's p orbital along the axis of Vzz holds 0.46 electrons, and the two across it 0.47 each on average; Ga2's p orbital along the axis of Vzz holds 0.47 electrons, and the two across it 0.47 each on average. These counts move charge from anions to cations, so they compare only between sites with like neighbours, and to about 0.03 electron. In our tests an imbalance of under 0.2 electron followed the gradient poorly."]}, "run_times": {"this_property": ["r²SCAN+U single point with electric field gradients (40 atoms, 84 k-points, spin-polarised): 91 s on 16 vCPUs (AMD EPYC).", "r²SCAN+U single point (40 atoms, 84 k-points, spin-polarised): 2.4 min on 16 vCPUs (AMD EPYC).", "Together these used 63 vCPU-minutes."]}}